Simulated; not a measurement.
{"formula": "AgAsO3", "space_group": "C2/m", "property": "Seebeck coefficient against doping and temperature", "of": {"carriers": "electrons"}, "method": {"name": "Boltzmann equation at a constant relaxation time, on HSE06's bands with spin–orbit coupling, as our own script fitted them to its levels and r²SCAN's", "program": "The DFT code and BoltzTraP2 26.3.1", "known_error": "In our tests on 16 doped crystals with gaps under 1 eV in r²SCAN, it missed 66 measured coefficients by 20 μV/K in the median, and nine in ten by under 70."}, "notes": ["BoltzTraP2 interpolated the bands from 292 k-points that symmetry leaves distinct, and misses further points near the edges by about 1 meV.", "Each mass is that of one parabolic band with as many electrons and the same conductivity or Seebeck coefficient.", "The values without an axis are for grains of all orientations side by side. In so low a symmetry the axes are the conductivity's principal ones, which are found anew at each doping and temperature.", "While one sign of carrier conducts, the coefficient depends on how the relaxation time changes with energy, and not on its length. The second set of values has scattering in proportion to the density of states, which in doped crystals missed measurements by more, nearly always falling short, and sometimes had the wrong sign.", "The highest power factor is sought among the dopings of 10¹⁷ to 10²¹ per cm³ that give the coefficient the carriers' own sign, and leave the Fermi level within 0.5 eV of the gap.", "Doping only moves the Fermi level in the static crystal's bands, which is crude at 10²¹ per cm³. Phonon drag and polarons are left out, and whether the crystal can be so doped or so heated isn't calculated.", "The remaining notes are on the crystal's structure and ground state.", "r²SCAN puts Cu's and Ag's filled d levels too high, so such a compound's gap is typically 0.8 to 1.5 eV too narrow, and can close."], "caution": "Some of these results are doubtful; see the notes after them.", "structure": {"cell": {"a": 4.998, "b": 8.443, "c": 6.243, "beta": 112.3}, "sites": [["Ag", "4i", 0.2101, 0, 0.4165], ["As", "4g", 0, 0.3299, 0], ["O", "4i", 0.3041, 0, 0.8196], ["O", "8j", 0.2218, 0.3085, 0.8219]], "relaxed_in": "r²SCAN", "starting_structure": "a calculated one from the Open Quantum Materials Database"}, "values": {"net_doping_per_cm3": [1e+18, 1e+19, 1e+20, 1e+21], "seebeck_coefficient_microvolt_per_K": {"300 K": [-343, -159, -44, null], "600 K": [-433, -240, -85, null], "900 K": [-487, -291, -121, null]}, "seebeck_coefficient_with_scattering_by_density_of_states_microvolt_per_K": {"300 K": [-296, -121, -25, null], "600 K": [-384, -194, -53, null], "900 K": [-435, -242, -80, null]}, "seebeck_coefficient_by_axis_microvolt_per_K": {"best conducting": {"300 K": [-344, -160, -45, null], "600 K": [-434, -241, -87, null], "900 K": [-488, -293, -122, null]}, "second": {"300 K": [-343, -159, -44, null], "600 K": [-432, -240, -85, null], "900 K": [-486, -291, -120, null]}, "third": {"300 K": [-342, -158, -44, null], "600 K": [-432, -239, -85, null], "900 K": [-485, -290, -120, null]}}, "conductivity_over_relaxation_time_1e18_per_ohm_m_s": {"300 K": [0.089, 0.89, 8.1, null], "600 K": [0.087, 0.86, 8.0, null], "900 K": [0.084, 0.83, 7.9, null]}, "conductivity_over_relaxation_time_by_axis_1e18_per_ohm_m_s": {"best conducting": {"300 K": [0.093, 0.92, 8.6, null], "600 K": [0.09, 0.9, 8.5, null], "900 K": [0.088, 0.88, 8.4, null]}, "second": {"300 K": [0.093, 0.92, 8.4, null], "600 K": [0.09, 0.89, 8.2, null], "900 K": [0.086, 0.86, 8.1, null]}, "third": {"300 K": [0.083, 0.82, 7.4, null], "600 K": [0.08, 0.79, 7.3, null], "900 K": [0.077, 0.76, 7.1, null]}}, "fermi_level_above_the_conduction_band_bottom_eV": {"300 K": [-0.04, 0.04, 0.24, null], "600 K": [-0.13, 0.0, 0.23, null], "900 K": [-0.24, -0.06, 0.21, null]}, "conductivity_mass_in_electron_masses": {"300 K": [0.32, 0.32, 0.35, null], "600 K": [0.33, 0.33, 0.35, null], "900 K": [0.34, 0.34, 0.36, null]}, "seebeck_mass_in_electron_masses": {"300 K": [0.31, 0.31, 0.32, null], "600 K": [0.31, 0.31, 0.32, null], "900 K": [0.32, 0.32, 0.33, null]}, "highest_power_factor_over_relaxation_time_1e10_W_per_m_K2_s": {"300 K": 2.3, "600 K": 6.3, "900 K": 11}, "doping_at_that_power_factor_per_cm3": {"300 K": 1e+19, "600 K": 4e+19, "900 K": 8e+19}, "seebeck_coefficient_at_that_power_factor_microvolt_per_K": {"300 K": -136, "600 K": -133, "900 K": -132}, "gap_of_these_bands_eV": 1.97}, "ground_state": {"method": "r²SCAN", "program": "dft", "energy_above_hull_meV_per_atom": 7, "magnetic_order": "none"}, "notes_on_the_results": {"notes": ["The bands are r²SCAN's, corrected by a fit to HSE06's own levels at 47 k-points. Near the edges the fit misses a point that is left out of it by about 4 meV, on average.", "The bands have a gap of 1.97 eV, against a gap of 0.84 eV in r²SCAN with spin–orbit coupling.", "Within 0.3 eV of their bottom, the conduction bands have minima at Γ (one valley).", "A null Seebeck coefficient at one doping is where the Fermi level would lie over 0.5 eV beyond the gap, which wasn't calculated.", "The remaining notes are on the crystal's structure and ground state.", "The crystal lies 7 meV per atom above another structure of this formula, one from the Materials Project in space group R-3."]}, "run_times": {"this_property": ["r²SCAN+SOC single point with band energies, 5 runs (10 atoms, 180 k-points): from 12 s (bands at 15 k-points) to 24 s (bands at 146 k-points) on 16 vCPUs (AMD EPYC), summing to 78 s.", "Gaussian-process model of a hybrid's correction to the bands, 3 runs: 1 to 2 s each on 4 vCPUs (AMD EPYC), summing to 5 s.", "HSE06+SOC single point with band energies, 2 runs (10 atoms, 36 k-points, light settings): 51 s (bands at 14 k-points) and 59 s (bands at 18 k-points) on 16 vCPUs (AMD EPYC).", "BoltzTraP2, band interpolation and Boltzmann transport (10 atoms, 5 bands, 292 irreducible k-points): 7 s on 4 vCPUs (AMD EPYC).", "BoltzTraP2, band interpolation and search for valleys (10 atoms, 5 bands, 292 irreducible k-points): 4 s on 4 vCPUs (AMD EPYC).", "Together these used 51 vCPU-minutes."]}}